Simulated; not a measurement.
{"formula": "Zn2TaMoO6", "space_group": "P2_1/m", "property": "effective masses", "method": {"name": "r²SCAN+U without spin–orbit coupling or phonons, as the bare bands' conductivity masses, averaged over each edge's carriers at 300 K", "program": "The DFT code and BoltzTraP2 26.3.1"}, "notes": ["A carrier's mass is the harmonic mean over directions.", "The distance to the next band is the least at one k-point, among the states within 0.1 eV of the edge.", "Spin–orbit coupling on its heavy atoms can change the masses markedly.", "The moments are held in their order, which a real crystal may have lost at 300 K. Another order, even of nearly the same energy, can halve or double a heavy mass.", "These masses can depend strongly on the U, and with the same U two codes differed by a quarter in one of our tests. Real carriers in such a crystal may hop as small polarons, which are left out.", "The remaining notes are on the crystal's structure and ground state.", "The gap in r²SCAN+U may be too narrow, but a U on Mo or W can also open a gap in a crystal that is really a metal.", "r²SCAN+U can choose the wrong magnetic order, or give one to a crystal that really has none."], "caution": "Some of these results are doubtful; see the notes after them.", "structure": {"cell": {"a": 5.316, "b": 7.727, "c": 5.324, "beta": 91.67}, "sites": [["Zn", "2e", 0.0327, 0.25, 0.5042], ["Zn", "2e", 0.5189, 0.25, 0.9796], ["Ta", "2a", 0, 0, 0], ["Mo", "2d", 0.5, 0, 0.5], ["O", "2e", 0.3969, 0.25, 0.623], ["O", "2e", 0.9207, 0.25, 0.8768], ["O", "4f", 0.1619, 0.5666, 0.6851], ["O", "4f", 0.3217, 0.0686, 0.1531]], "relaxed_in": "r²SCAN+U (U = 2.7 eV on Mo)", "starting_structure": "a calculated one from the Alexandria database"}, "values": {"electron_mass_mₑ": 1.2, "electron_masses_by_direction_mₑ": {"at 5° from [101]": 0.78, "at 5° from [10−1]": 1.5, "along b": 1.7}, "electron_density_of_states_mass_mₑ": 1.6, "effective_density_of_conduction_states_at_300_K_per_cm3": 5.1e+19, "distance_to_the_next_conduction_band_of_its_spin_eV": 0.01, "hole_mass_mₑ": 6.2, "hole_masses_by_direction_mₑ": {"at 7° from [101]": 4.5, "along b": 6.1, "at 7° from [10−1]": 10}, "hole_density_of_states_mass_mₑ": 13, "effective_density_of_valence_states_at_300_K_per_cm3": 1.2e+21, "distance_to_the_next_valence_band_of_its_spin_eV": 0.0}, "ground_state": {"method": "r²SCAN+U", "program": "dft", "energy_above_hull_meV_per_atom": 84, "magnetic_order": "antiferromagnetic"}, "notes_on_the_results": {"notes": ["The magnetic cell is twice as large as the crystal's primitive cell. That folds the bands, so the next band can be the same one, brought from another wavevector."], "on_the_method": {"known_error": "We have no test on magnets or on bands as narrow as its holes', whose masses depend strongly on the functional and the U, and whose real carriers often hop as small polarons."}}, "run_times": {"this_property": ["r²SCAN+U single point with band energies, 6 runs (40 atoms, 96 k-points, spin-polarised): from 71 s (bands at 40 k-points) to 4.0 min (bands at 320 k-points) on 16 vCPUs (AMD EPYC), summing to 14 min.", "BoltzTraP2, band interpolation and Boltzmann transport (40 atoms, 22 bands, 618 irreducible k-points): 38 s on 4 vCPUs (AMD EPYC).", "Together these used 3.8 vCPU-hours."]}}